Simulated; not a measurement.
{"formula": "SrGeO3", "space_group": "P-1", "property": "point defect", "of": {"defect": "F on O's site", "site": ["O", "2i", 0.0426, 0.4141, 0.4035]}, "method": {"name": "HSE06 supercell at one k-point, with the atoms held where r²SCAN left them after a search in PBEsol, and corrected for its size", "program": "VASP 6.6.1, with our DFT code for the band gap and the permittivities, and pydefect 0.10.1 for the correction"}, "notes": ["Charges from +1 to −1 were calculated, in a supercell of 120 atoms whose images lie 11.7 Å apart. There, at one mean-value k-point, away from Γ, VASP relaxed 13 defect structures with PBEsol, and then, with r²SCAN, the best at each charge that the defect held. A relaxation stops, often at its first step in the second functional, once it is predicted to gain under 4 meV more in the first or 8 meV in the second, and that gain is counted. One that runs out of steps may have up to 50 meV left. The size correction (after Kumagai and Oba) uses a static permittivity of 8.2 to 10.4 by axis. Of three sites it is on the one that is lowest at a charge of +1, by 0.20 and 0.94 eV in PBEsol. Its other charges were started only there, and on another site its levels may differ. Of the 18 sites that O has, only three were calculated.", "Only the nearest neighbours are listed, so longer bonds may be left out.", "The remaining notes are on the crystal's structure and ground state.", "The gap in r²SCAN is typically 20 to 30% too narrow, by our tests."], "caution": "Some of these results are doubtful; see the notes after them.", "structure": {"cell": {"a": 8.664, "b": 9.956, "c": 11.178, "alpha": 73.93, "beta": 89.95, "gamma": 77.87}, "sites": [["Sr", "2i", 0.0681, 0.1484, 0.1562], ["Sr", "2i", 0.1011, 0.1488, 0.5155], ["Sr", "2i", 0.2483, 0.4979, 0.0105], ["Sr", "2i", 0.2486, 0.5023, 0.5087], ["Sr", "2i", 0.4153, 0.8501, 0.3371], ["Sr", "2i", 0.4237, 0.8425, 0.9858], ["Ge", "2i", 0.0032, 0.4952, 0.7507], ["Ge", "2i", 0.1056, 0.7909, 0.2165], ["Ge", "2i", 0.2406, 0.2034, 0.861], ["Ge", "2i", 0.2546, 0.7949, 0.7108], ["Ge", "2i", 0.4, 0.2037, 0.359], ["Ge", "2i", 0.4972, 0.5068, 0.7487], ["O", "2i", 0.0037, 0.5866, 0.86], ["O", "2i", 0.0426, 0.4141, 0.4035], ["O", "2i", 0.0774, 0.8963, 0.635], ["O", "2i", 0.0903, 0.1094, 0.8434], ["O", "2i", 0.1234, 0.6265, 0.178], ["O", "2i", 0.1308, 0.7631, 0.3757], ["O", "2i", 0.1849, 0.3684, 0.7403], ["O", "2i", 0.2308, 0.8965, 0.1409], ["O", "2i", 0.2436, 0.76, 0.8708], ["O", "2i", 0.2507, 0.2393, 0.0035], ["O", "2i", 0.2732, 0.1024, 0.3294], ["O", "2i", 0.3148, 0.6288, 0.6745], ["O", "2i", 0.3675, 0.2398, 0.5009], ["O", "2i", 0.3836, 0.3672, 0.2382], ["O", "2i", 0.4015, 0.8937, 0.6467], ["O", "2i", 0.42, 0.0971, 0.8444], ["O", "2i", 0.4539, 0.5865, 0.3588], ["O", "2i", 0.4949, 0.4154, 0.903]], "relaxed_in": "r²SCAN", "starting_structure": "a measured one from the Crystallography Open Database"}, "values": {"host_band_gap_eV": 5.25, "stable_charges": [1, -1], "transition_levels": [{"charges": "+1/-1", "above_valence_band_eV": 3.84, "below_conduction_band_eV": 1.41}]}, "ground_state": {"method": "r²SCAN", "program": "our DFT code", "energy_above_hull_meV_per_atom": 0, "magnetic_order": "none"}, "notes_on_the_results": {"notes": ["VASP then ran HSE06 on three of the defect's structures and on the perfect cell, with the atoms held. Those are the states that were stable in r²SCAN or might become so, and the hybrid hasn't tested any other charge. The valence-band top is the perfect cell's highest level, moved by r²SCAN's step from its k-point to the true top, and the gap of 5.2 eV is HSE06's by our DFT code.", "As the Fermi level rises through the gap, the defect's charge goes from +1 to −1. (+1/−1) lies 3.84 eV above the valence-band top and 1.41 eV below the conduction-band bottom. It takes more than one electron at once (negative U), and there the charge 0 lies 0.37 eV higher.", "Counting from the valence-band top, the study from r²SCAN's energies, in the same gap, has (+1/−1) at 3.73 eV.", "At a charge of +1, it has 1 Ge at 1.82 Å and 2 Sr at 2.72 Å, where O had 1 Ge at 1.71 Å and 2 Sr at 2.53 to 2.56 Å. At a charge of −1, it has 3 Sr at 2.33 to 2.44 Å and 3 O at 2.60 to 2.85 Å, where O had 1 Ge at 1.71 Å and 2 Sr at 2.53 to 2.56 Å (of which 1 Ge is now 2.96 Å away), and lies 1.3 Å off the site.", "HSE06 often makes so wide a gap too narrow, by a few tenths of an eV or, in the widest, by over 2 eV, so levels may lie further from one edge or both than is given, and one just inside the true gap may be missed."], "on_the_method": {"known_error": "Twenty donors' levels were 0.13 eV from measured ones on average, but the eight deeper than 0.1 eV were 0.3 off and the worst 1.2."}}, "run_times": {"this_property": ["Our DFT code, r²SCAN single point (60 atoms, 12 k-points): 23 s on 4 vCPUs (Intel Xeon 6975P-C).", "Our DFT code, HSE06 single point with band energies (60 atoms, 8 k-points, bands at 1 k-point): 7.6 min on 32 vCPUs (Intel Xeon).", "Our DFT code, r²SCAN single point with band energies (60 atoms, 24 k-points, bands at 4 k-points): 90 s on 4 vCPUs (Intel Xeon 6975P-C).", "Our DFT code, r²SCAN DFPT Γ-point phonons, permittivity and Born charges with their ground state (60 atoms, 12 k-points, further k-points of its own for the field's response): 6.8 min on 16 vCPUs (AMD EPYC).", "pydefect, finite-size charge corrections, 14 runs: 2 to 4 s each on 4 vCPUs, summing to 39 s.", "Its runs, timed or not, include those on the perfect crystal, and the semilocal search for the defect's structures."]}}